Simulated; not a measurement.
{"formula": "Sr3Pd3Al8", "space_group": "Immm", "property": "plasma frequency and Fermi velocity", "method": {"name": "r²SCAN", "program": "The DFT code and BoltzTraP2 26.3.1", "known_error": "In our tests on 28 metals, its plasma frequencies missed the measured ones by 13% in the median and were mostly too high, most of all in the magnets Fe and FeSn, at 1.7 and 2.6 times the measured."}, "notes": ["BoltzTraP2 interpolated the bands from 2106 irreducible k-points. The sums over the Fermi surface are at 300 K, without spin–orbit coupling. The plasma frequency is Drude's, unscreened. All electrons are taken to have one mean free path λ, which isn't calculated. Correlations that make electrons heavier are left out."], "values": {"plasma_frequency_eV": 3.5, "rms_fermi_velocity_1e5_m_per_s": 6.11, "resistivity_times_mean_free_path_1e-16_ohm_m2": 25.6, "lowest_plasma_frequency_eV": 3.05, "highest_plasma_frequency_eV": 3.85, "resistivity_times_mean_free_path_along_best_axis_1e-16_ohm_m2": 20.7, "resistivity_times_mean_free_path_along_worst_axis_1e-16_ohm_m2": 32.6}, "structure": {"cell": {"a": 4.395, "b": 10.729, "c": 12.726}, "sites": [["Sr", "2a", 0, 0, 0], ["Sr", "4i", 0, 0, 0.3228], ["Pd", "2d", 0.5, 0, 0.5], ["Pd", "4h", 0, 0.2436, 0.5], ["Al", "8l", 0, 0.2895, 0.1068], ["Al", "8l", 0, 0.3333, 0.3159]], "relaxed_in": "r²SCAN", "starting_structure": "a calculated one from the Alexandria database"}, "ground_state": {"method": "r²SCAN", "program": "dft", "energy_above_hull_meV_per_atom": 77, "magnetic_order": "none"}, "notes_on_the_results": {"notes": ["The plasma frequency is 3.85 eV along a, 3.57 along c and 3.05 along b, with a root mean square of 3.50. On their own k-mesh, these sums have 0.27 states per eV and atom at the Fermi level.", "The resistivity times λ is 20.7 × 10⁻¹⁶ Ω m² along a, 26.2 along c and 32.6 along b, with a harmonic mean of 25.6."]}, "run_times": {"this_property": ["r²SCAN single point with band energies, 10 runs (14 atoms, 135 k-points): from 9 s (bands at 54 k-points) to 33 s (bands at 1,053 k-points) on 16 vCPUs (AMD EPYC), summing to 3.9 min.", "BoltzTraP2, band interpolation and Boltzmann transport, 5 runs (14 atoms): from 4 s (7 bands, 54 irreducible k-points) to 31 s (7 bands, 2,106 irreducible k-points) on 4 vCPUs (AMD EPYC), summing to 54 s.", "Together these used 66 vCPU-minutes."]}}